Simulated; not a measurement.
{"formula": "Sc4Mg3Co", "space_group": "P4/mmm", "property": "magnetic moments under pressure", "method": {"name": "r²SCAN, from cells of slightly less and more volume with the shape and atoms relaxed, at 0 K", "program": "dft", "known_error": "In our tests of r²SCAN on three strongly magnetic metals, the net moment's fall with pressure was within 12% of the measured one in two of them, but three times too small in YFe₂, and in 29 crystals whose d ln m/d ln V was 1 or more, another meta-GGA found no magnetic order in half, and typically differed by a factor of two in the rest."}, "notes": ["The remaining notes are on the crystal's structure and ground state.", "r²SCAN puts the magnetic metals Cr, Fe and Co too low in energy beside many of their compounds, so one that has been made can seem unstable, most of all where that element is among its competing phases.", "r²SCAN can give a metal moments that are too large, or that the real one lacks, and can choose the wrong order."], "caution": "The crystal's structure or ground state is in some doubt; see the notes after the results.", "structure": {"cell": {"a": 3.215, "c": 16.656}, "sites": [["Sc", "2g", 0, 0, 0.1361], ["Sc", "2g", 0, 0, 0.4098], ["Mg", "1c", 0.5, 0.5, 0], ["Mg", "2h", 0.5, 0.5, 0.2699], ["Co", "1d", 0.5, 0.5, 0.5]], "relaxed_in": "r²SCAN", "starting_structure": "a calculated one from the Alexandria database"}, "values": {"log_moment_slope_with_log_volume": 1.34, "hydrostatic_bulk_modulus_GPa": 56.5}, "ground_state": {"method": "r²SCAN", "program": "dft", "energy_above_hull_meV_per_atom": 13, "magnetic_order": "ferromagnetic", "kind_of_order_is_decided_in_this_method": false}, "notes_on_the_results": {"notes": ["With 2% less and more volume (steps of 0.02 in ln V), and the shape and atoms relaxed, in the same magnetic order, the pressure changes by +1.17 and −1.09 GPa, which is a bulk modulus of 56.5 GPa. Each 1% of volume changes a by 0.27% and c by 0.46%.", "The integral of the spin density's size, which is 0.29 μB per atom, changes by −2.65% when squeezed and by +2.72% when stretched, so d ln m/d ln V is 1.34. The net moment changes by −0.029 and +0.030 μB per formula unit.", "The remaining notes are on the crystal's structure and ground state.", "The magnetic order is undecided, since the lowest states are too close to rank with confidence."]}, "run_times": {"this_property": ["r²SCAN relaxation in a fixed cell, 7 runs (8 atoms, 484 k-points, spin-polarised): from 13 s (3 steps) to 16 s (2 steps) on 16 vCPUs, summing to 97 s."]}}